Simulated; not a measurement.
{"formula": "La2PtGa7", "space_group": "P-4m2", "property": "orbital make-up of the electronic states", "method": {"name": "r²SCAN, with Löwdin's projections of the states", "program": "our DFT code", "known_error": "In our tests on 61 crystals, our DFT code and VASP agreed within 0.05 eV on a centre and 1 point on a share nine times in ten, but another choice of orbitals often changes a share by 10 to 60% of itself, and typically moves a centre by 0.1 eV, or by 0.3 for an early metal's d and 0.7 for a metal's p."}, "notes": ["Our DFT code projects the states on free atoms' orbitals, made orthogonal by Löwdin's method, and our own script averages over energy, so counts and shares are approximate.", "A shell's centre is the mean energy of the middle 80% of its filled states, over all its element's atoms, and its marks are the means around their 10% and 90% points. Its count includes its share of the bonds, so a formally empty shell has one too.", "Energies are from the Fermi level, and states are counted down to −12 eV, or −17 for La 5d, Ga 4s and Ga 4p. A shell may have gaps between its marks, so its centre is a mean and needn't be a level. Weight in a distant band can pull a mark far out, and the centre too.", "Densities of states are of both spins, and are converged to about 5%, except beside narrow peaks and in dips. Those at the Fermi level are averaged over about 0.1 eV, so beside a steep edge they take in its tail.", "The rest of the states lies in shells that aren't named, such as most elements' outer s, or in no orbital, as between the atoms. Most metals' empty p shells aren't projected on, so their neighbours' counts and shares take in part of that weight.", "The d shell of La is wide enough to take in part of the neighbours' states, so its weight in the filled states and at the Fermi level can be too high.", "The f shell of La is empty in the free atom, so its count is mixed in from other states, and its weight in the filled states and at the Fermi level depends much on the projection.", "These states are calculated without spin–orbit coupling, which would split Pt 5d."], "caution": "The crystal's structure or ground state is in some doubt; see the notes after the results.", "values": {"filled_shells": {"La 5d": {"electrons_per_atom": 2.1, "centre_eV": -2.6, "lower_mark_eV": -7.5, "upper_mark_eV": -0.4}, "La 4f": {"electrons_per_atom": 0.2, "centre_eV": -1.68, "lower_mark_eV": -4.9, "upper_mark_eV": -0.2}, "Pt 5d": {"electrons_per_atom": 9.0, "centre_eV": -3.36, "lower_mark_eV": -4.8, "upper_mark_eV": -1.6}, "Ga 4s": {"electrons_per_atom": 1.0, "centre_eV": -6.98, "lower_mark_eV": -10.0, "upper_mark_eV": -2.3}, "Ga 4p": {"electrons_per_atom": 2.1, "centre_eV": -3.61, "lower_mark_eV": -8.3, "upper_mark_eV": -0.8}}, "states_at_the_fermi_level_per_eV_per_atom": 0.37, "mean_states_per_eV_per_atom_in_ranges_from_the_fermi_level": {"−1.5 to 0 eV": 0.4, "−0.3 to 0 eV": 0.36, "0 to 0.3 eV": 0.31, "0 to 1.5 eV": 0.44}, "shares_at_the_fermi_level_percent": {"Ga 4p": 42, "La 5d": 29, "Ga 4s": 10, "Pt 5d": 7, "La 4f": 6, "the rest": 5}, "states_at_the_fermi_level_per_eV_per_atom_of_its_element": {"La 5d": 0.54, "La 4f": 0.12, "Pt 5d": 0.28, "Ga 4s": 0.053, "Ga 4p": 0.22}}, "structure": {"cell": {"a": 4.38, "c": 10.421}, "sites": [["La", "2g", 0, 0.5, 0.245], ["Pt", "1a", 0, 0, 0], ["Ga", "1b", 0.5, 0.5, 0], ["Ga", "1c", 0.5, 0.5, 0.5], ["Ga", "1d", 0, 0, 0.5], ["Ga", "2g", 0, 0.5, 0.6344], ["Ga", "2g", 0, 0.5, 0.8745]], "relaxed_in": "r²SCAN", "starting_structure": "a calculated one from the Alexandria database"}, "ground_state": {"method": "r²SCAN", "program": "our DFT code", "energy_above_hull_meV_per_atom": 53, "magnetic_order": "none"}, "notes_on_the_results": {"notes": ["Within 1.5 eV of the Fermi level the density of states, per eV and atom and averaged over about 0.1 eV, is highest (0.88) at the upper end of that range. Within 1.5 eV of the Fermi level it is lowest (0.17) at +0.35 eV.", "The remaining notes are on the crystal's structure and ground state.", "The crystal lies 53 meV per atom above another structure of this formula, one built by analogy with a form of La₂AuGa₇, in space group P4mm."]}, "run_times": {"this_property": ["Our DFT code, r²SCAN single point with density of states (10 atoms, 256 k-points, 1,575-point k-mesh for the density of states): 49 s on 16 vCPUs (Intel Xeon)."]}}